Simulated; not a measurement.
{"formula": "RbCaBiBr6", "space_group": "P312", "property": "electric field gradients and quadrupole couplings", "method": {"name": "r²SCAN+rVV10", "program": "dft", "known_error": "In our tests on 74 crystals, 83 quadrupole couplings of various elements lay typically 10% from the measured ones, and within 25% four times in five, though small ones can be far off."}, "notes": ["The gradients are for atoms at rest. Vzz is the tensor's principal value of largest size. A coupling is the size of eQVzz/h, for the isotope's tabulated quadrupole moment Q (Stone, IAEA, INDC(NDS)-0833, 2021, and for Bi arXiv:2503.19488). The gradients are calculated with harder PAW data than usual, which can change the gradients at elements other than Bi by about a tenth.", "Spin–orbit coupling is left out, which can move the gradients at and beside Bi. In our tests it moved some heavy elements' by next to nothing, and Bi's in Bi₂Se₃ by over half.", "The remaining notes are on the crystal's structure and ground state.", "Without spin–orbit coupling, the gap in r²SCAN+rVV10 of a compound of Pb, Bi or Po can be far wider than the real one, as it is in PbTe and Bi₂Te₃.", "With spin–orbit coupling a gap in r²SCAN+rVV10 is usually too narrow, so it needn't be nearer the real one than the gap without."], "structure": {"cell": {"a": 7.457, "c": 7.11}, "sites": [["Rb", "1a", 0, 0, 0], ["Ca", "1d", "1/3", "2/3", 0.5], ["Bi", "1f", "2/3", "1/3", 0.5], ["Br", "6l", 0.3758, 0.0017, 0.7344]], "relaxed_in": "r²SCAN+rVV10", "starting_structure": "a calculated one from the Alexandria database"}, "values": {"sites": {"Rb": {"Vzz_1e21_V_per_m2": -0.128, "asymmetry": 0.0, "isotope": "87Rb", "quadrupole_coupling_size_MHz": 0.413, "highest_NQR_line_MHz": 0.207}, "Ca": {"Vzz_1e21_V_per_m2": 0.068, "asymmetry": 0.0, "isotope": "43Ca", "quadrupole_coupling_size_MHz": 0.067, "highest_NQR_line_MHz": 0.014}, "Bi": {"Vzz_1e21_V_per_m2": -0.8, "asymmetry": 0.0, "Vzz_axis": "along c", "isotope": "209Bi", "quadrupole_coupling_size_MHz": 8.17, "highest_NQR_line_MHz": 1.36}, "Br": {"Vzz_1e21_V_per_m2": 19.4, "asymmetry": 0.44, "isotope": "79Br", "quadrupole_coupling_size_MHz": 145, "highest_NQR_line_MHz": 74.6}}}, "ground_state": {"method": "r²SCAN+rVV10", "program": "dft", "energy_above_hull_meV_per_atom": 17, "magnetic_order": "none"}, "notes_on_the_results": {"notes": ["By Löwdin's projections, Bi's p orbital along the axis of Vzz holds 0.66 electrons, and the two across it 0.66 each on average. These counts move charge from anions to cations, so they compare only between sites with like neighbours, and to about 0.03 electron. In our tests an imbalance of under 0.2 electron followed the gradient poorly."]}, "run_times": {"this_property": ["r²SCAN+rVV10 single point with electric field gradients (9 atoms, 150 k-points, 800 eV cutoff): 46 s on 4 vCPUs (AMD EPYC).", "r²SCAN+rVV10 single point (9 atoms, 150 k-points): 34 s on 4 vCPUs (Intel Xeon).", "Together these used 5.3 vCPU-minutes."]}}